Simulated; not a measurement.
{"formula": "Ba3SrCa2W2O12", "space_group": "P1", "property": "lattice thermal conductivity", "of": {"temperature_K": 300}, "method": {"name": "the phonons' Boltzmann equation with three-phonon, four-phonon and isotope scattering, and wave-like tunnelling between branches, on forces from r²SCAN", "program": "The DFT code, phono3py 4.13 and FourPhonon 1.3, with our own scripts for the force constants", "known_error": "In our test of r²SCAN near 300 K on 7 crystals with such strongly damped phonons, it was typically a factor of 1.4 from the measured value, and mostly too low."}, "notes": ["Ba and Sr are ordered here on sites with like surroundings, over which a real sample may mix them at random. The conductivity is the ordered model's. Scattering by disorder is left out, so the disordered alloy's may be several times lower, above all where it mixes unlike masses.", "The conductivity is a mean over directions, for the perfect lattice as it is at 0 K, whether or not that survives to this temperature.", "The force constants were fitted to the forces in 296 randomly displaced supercells, with Born charges found by perturbation theory with r²SCAN.", "The strongest bonds set the cubic forces' share, which says little of a loosely held atom.", "The carriers' medians are weighted by the heat that each mode carries, and that of the free path needn't be the product of the other two. These medians follow whichever modes still carry the heat, so more scattering can raise them.", "Branches are counted from the lowest at each wavevector.", "The phonons' mesh has 405 wavevectors, and a listed mode's share of the heat is that of all its equivalent wavevectors together. The modes nearest Γ also stand for the longer waves that the mesh misses, so their shares, and those of the lowest frequencies, depend on the mesh. The four-phonon rates are sampled at random, so the lifetime and share of a mode that is scattered mostly that way can be far off.", "Tunnelling between branches is in the conductivity, and is left out of the shares of the heat and of the medians.", "An element's sites are numbered in the order in which the structure lists them.", "Wavevectors q are in the reciprocal axes of the conventional cell.", "The values leave out spin–orbit coupling.", "The remaining notes are on the crystal's structure and ground state.", "In a wide-gap oxide of Ti, V, Nb, Ta, Mo or W, the gap in r²SCAN is typically 0 to 15% below the measured edge of absorption, by our tests."], "caution": "Some of these results are doubtful; see the notes after them.", "structure": {"cell": {"a": 5.899, "b": 5.933, "c": 10.186, "alpha": 73.31, "beta": 73.38, "gamma": 60.28}, "sites": [["Ba", "1a", 0, 0, 0], ["Ba", "1a", 0.2483, 0.2528, 0.2497], ["Ba", "1a", 0.5037, 0.498, 0.4997], ["Sr", "1a", 0.7371, 0.7574, 0.7556], ["Ca", "1a", 0.3742, 0.3765, 0.8724], ["Ca", "1a", 0.8753, 0.8751, 0.3777], ["W", "1a", 0.1252, 0.1252, 0.6278], ["W", "1a", 0.6261, 0.6258, 0.123], ["O", "1a", -0.0036, 0.455, 0.501], ["O", "1a", 0.0731, 0.9653, 0.5067], ["O", "1a", 0.1542, 0.3104, 0.745], ["O", "1a", 0.2762, 0.7945, 0.7516], ["O", "1a", 0.2724, 0.7233, 0.2272], ["O", "1a", 0.4852, 0.0343, 0.5312], ["O", "1a", 0.5022, 0.956, -0.0042], ["O", "1a", 0.5616, 0.4726, 1.0036], ["O", "1a", 0.6925, 0.7811, 0.2413], ["O", "1a", 0.7498, 0.2914, 0.2473], ["O", "1a", 0.7749, 0.1886, 0.7291], ["O", "1a", 0.9816, 0.5292, 0.0221]], "relaxed_in": "r²SCAN", "starting_structure": "a calculated one from the Materials Project"}, "values": {"conductivity_W_per_m_K": 1.1, "conductivity_by_axis_W_per_m_K": {"a": 1.1, "b": 1.1, "c": 1.1}, "principal_conductivities_W_per_m_K": [1.1, 1.1, 1.1], "isotopically_pure_conductivity_W_per_m_K": 1.1, "conductivity_in_100_nm_grains_W_per_m_K": 1.0, "frequency_below_which_heat_is_carried_in_100_nm_grains_cm-1": {"50%": 66, "90%": 373}, "percent_of_heat_by_the_lowest_three_branches_in_100_nm_grains": 50, "lattice_thermal_diffusivity_mm2_per_s": 0.48, "isochoric_heat_capacity_MJ_per_m3_K": 2.31, "heat_carriers": {"median_free_path_nm": 2.5, "median_speed_km_per_s": 2.1, "median_lifetime_ps": 1.6, "percent_of_heat_capacity_that_carries_half_the_heat": 1.5}, "frequency_below_which_heat_is_carried_cm-1": {"50%": 59, "90%": 359}, "percent_of_heat_by_frequency_cm-1": {"0 to 50": 42, "50 to 100": 21, "100 to 150": 9, "150 to 200": 2, "200 to 250": 3, "250 to 300": 4, "300 to 350": 8, "350 to 400": 6, "400 to 450": 4, "over 450": 1}, "percent_of_heat_by_branch": {"1": 11, "2": 29, "3": 14, "4": 2, "5": 1, "6": 1, "7 to 60": 41}, "modes_that_carry_the_most_heat": [{"branch": 2, "at": "q = (0, 0, 1/5)", "equivalent_wavevectors": 2, "frequency_cm-1": 23, "speed_km_per_s": 3.3, "lifetime_ps": 16, "percent_of_heat": 3.5}, {"branch": 3, "at": "q = (1/9, 0, 1/5)", "equivalent_wavevectors": 2, "frequency_cm-1": 51, "speed_km_per_s": 5.1, "lifetime_ps": 5.5, "percent_of_heat": 2.6}, {"branch": 2, "at": "q = (0, 1/9, 0)", "equivalent_wavevectors": 2, "frequency_cm-1": 22, "speed_km_per_s": 2.9, "lifetime_ps": 15, "percent_of_heat": 2.5}, {"branch": 3, "at": "q = (0, 0, 1/5)", "equivalent_wavevectors": 2, "frequency_cm-1": 37, "speed_km_per_s": 5.1, "lifetime_ps": 4.0, "percent_of_heat": 2.1}, {"branch": 2, "at": "q = (1/9, 1/9, 1/5)", "equivalent_wavevectors": 2, "frequency_cm-1": 25, "speed_km_per_s": 2.8, "lifetime_ps": 12, "percent_of_heat": 2.0}, {"branch": 3, "at": "q = (0, 1/9, 0)", "equivalent_wavevectors": 2, "frequency_cm-1": 41, "speed_km_per_s": 5.2, "lifetime_ps": 3.0, "percent_of_heat": 1.7}, {"branch": 2, "at": "q = (1/9, 0, 1/5)", "equivalent_wavevectors": 2, "frequency_cm-1": 30, "speed_km_per_s": 3.0, "lifetime_ps": 9.6, "percent_of_heat": 1.6}, {"branch": 3, "at": "q = (1/9, 1/9, 1/5)", "equivalent_wavevectors": 2, "frequency_cm-1": 48, "speed_km_per_s": 5.1, "lifetime_ps": 2.6, "percent_of_heat": 1.4}], "heat_capacity_weighted_anharmonic_linewidth_percent_of_frequency": 6.1, "cubic_forces_at_classical_thermal_displacements_percent_of_harmonic": 15, "four_phonon_percent_of_heat_carrying_phonons_scattering": 21, "tunnelling_percent_of_conductivity": 43}, "ground_state": {"method": "r²SCAN", "program": "dft", "energy_above_hull_meV_per_atom": 8, "magnetic_order": "none"}, "notes_on_the_results": {"notes": ["The direction of the lowest principal value lies 39° from the normal to b and c.", "The conductivity would be 17% higher without four-phonon scattering, and unchanged in the relaxation-time approximation.", "Our own correction for the longest sound waves, which phono3py's mesh samples poorly, gives 7% of the conductivity.", "The grains' walls are taken to scatter every phonon. The conductivity in grains includes 0.48 W/(m K) of tunnelling, which was calculated again with the walls' scattering added to the modes' widths.", "Tunnelling isn't calculated again for the mean values without four-phonon scattering and with one isotope of each element, but is held at 0.48 W/(m K).", "By the fitted force constants, the lowest optical mode at Γ is 56 cm⁻¹, with 80% of its kinetic energy on O (15% on O2 and 15% on O8) and 16% on Sr; and the lowest mode of the waves that double the cell, at q = (1/2, 1/2, 0), is 26 cm⁻¹, with 40% of its kinetic energy on Sr, 39% on O and 19% on Ba (10% on Ba2). Under 40 cm⁻¹ the fit can be off by tens of cm⁻¹, and can hide a weak instability. A mode can be low because its atoms are heavy, so these shares needn't show which atom is held most loosely.", "At 300 K its phonons are strongly damped. Heat then also shifts their frequencies, which is left out, and can change the value by a third or more.", "In its harmonic spectrum, by frozen waves, a mode at Γ or on the zone's boundary is too soft, beside the calculation's noise, to be sure of its frequency or that it's real."]}, "run_times": {"this_property": ["Drawing of randomly displaced supercells: 5 s on 4 vCPUs (AMD EPYC).", "r²SCAN single point, 244 runs: from 6 s (80 atoms, 4 k-points) to 48 s (100 atoms, 6 k-points) on 16 vCPUs, summing to 61 min.", "r²SCAN single point, 56 runs: from 15 s (60 atoms, 2 k-points) to 37 s (60 atoms, 4 k-points) on 4 vCPUs (Intel Xeon), summing to 27 min.", "r²SCAN DFPT permittivity and Born charges with their ground state (20 atoms, 32 k-points, further k-points of its own for the field's response): 19 s on 16 vCPUs (AMD EPYC).", "phono3py and FourPhonon, phonon Boltzmann transport with three-phonon scattering and randomly sampled four-phonon processes, after a fit of force constants to given forces (20 atoms, 405 three-phonon q-points): 75 min on 16 vCPUs (Intel Xeon).", "Together these used 38 vCPU-hours."]}}